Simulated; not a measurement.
{"material": "amorphous Al₂Si₂O₇ on monolayer MoSe₂", "family": "amorphous insulators on monolayer channels", "design": {"channel": "MoSe2", "host": "Si", "guest": "Al", "share": 0.5, "nitrogen": 0}, "what": "one periodic stack of amorphous Al₂Si₂O₇ and monolayer MoSe₂, with two interfaces", "formula": "Al26Mo12H8O95Se24Si26", "method": "A stack is periodic, with one perfect trigonal prismatic sheet of 12 formula units between the two faces of a film of the insulator. The film was melted and quenched alone by the learned potential PET-MAD, with every mass set to 25 u, and four hydrogens on each face, which extra anions balance (two H₂O in an oxide). Restraints kept it within 21 Å, the anions apart, and each hydrogen on an anion near its face. That potential, with D3's dispersion, laid the sheet on the film and set the stack's height. Then r²SCAN+rVV10 relaxed its atoms for up to about eight steps at Γ, and r²SCAN at one other k-point lined up the sheet and the film's middle by the potentials at their atoms. The insulator's edges are medians over 6 cells of the glass alone, which PET-MAD quenched and r²SCAN relaxed. They are from PBE0 with 1/ε∞ of exact exchange, in one snapshot of PET-MAD's zero-point and 300 K vibrations. The sheet is cut from the 2H crystal, as r²SCAN+rVV10 relaxes that. Its edges are the free sheet's in HSE06, each moved as spin–orbit coupling moves r²SCAN's. The code is our DFT code, but for the crystal, the spin–orbit shifts and the glass's ε∞, which are VASP's.", "check_against_measurements": {"summary": "This method failed its check, against 20 barriers for holes by photoemission on MoS₂ and WS₂ of one or more layers. A change of insulator was 1.31 eV off (root mean square), where 0.5 was allowed and predicting no change gives 1.28. The values were 1.0 eV off, and the worst, one each of TiO₂ and ZnO, 2.5 eV. Three changes of channel on silica were 0.95 eV off, against 0.57. Six conduction edges by internal photoemission were from 0.4 eV too low to 1.4 eV too high. These figures are from before hydrogen was tethered to the anions in the melt. The channel's gap, which the barrier for electrons subtracts, is unchecked, as are the density, the permittivity and the bonds.", "properties": {}}, "caveats": ["The barriers rest on the dipoles of the film's faces, which the potential and the assumed amount of hydrogen set, and the standard errors leave that out. The potential feels no long-range field, and nothing keeps a film unpolarised. So a stack's barriers are for the film's middle, between faces whose own can differ by 2 eV. An insulator that is grown on a sheet may meet it quite differently, and its screening of the sheet's gap isn't included.", "A stack has a gap if r²SCAN gives it over 0.3 eV at its one k-point. The others are averaged in, and the mean is unsound if they are the majority.", "By our own rule, a cell is partly crystallised if its cations' strongest Bragg peak is over half a perfect crystal's. Glassy ones have 0.15 to 0.4 of it, and some lie between.", "The hybrid's gaps of these glasses can miss those of real films by about 2 eV either way. Silica's is 9.9 eV against a measured 8.9 (Afanas'ev and Stesmans, 2000).", "The quick quench leaves defects in some films, such as molecules of water, or silicon with under four anions."], "this_stack": {"electron_barrier_ev": 1.922, "hole_barrier_ev": 4.833, "r2scan_gap_at_one_k_point_ev": 2.0}, "mean_of_all_stacks": {"electron_barrier_ev": 2.171, "hole_barrier_ev": 4.585, "percent_with_a_gap": 100.0}, "partly_crystallised": false, "strongest_bragg_peak_of_the_cations": 0.218, "closest_pair_across_without_hydrogen": {"atoms": "Se–O", "angstrom": 2.97}, "hydrogens_on_no_anion": 0, "oxygens_with_two_or_more_hydrogens": 0, "silicons_with_under_four_anions": 0, "quench_ps": 13.8, "structure_from_learned_potential": {"lattice_angstrom": [[11.46, 0.0, 0.0], [-5.73, 9.924, 0.0], [0.0, 0.0, 27.771]], "sites_fractional": [["Mo", 0.1825, 0.6801, 0.0604], ["Se", 0.8482, 0.3444, 0.0009], ["Se", 0.85, 0.3472, 0.1202], ["Mo", 0.3489, 0.0127, 0.061], ["Se", 0.0161, 0.6794, 0.0007], ["Se", 0.0149, 0.6789, 0.1198], ["Mo", 0.1808, 0.178, 0.0601], ["Se", 0.8484, 0.8457, 0.0003], ["Se", 0.8483, 0.8449, 0.1202], ["Mo", 0.3488, 0.5127, 0.0605], ["Se", 0.0138, 0.1781, 0.0006], ["Se", 0.0136, 0.1776, 0.119], ["Mo", 0.5151, 0.846, 0.0612], ["Se", 0.1825, 0.5132, 0.0006], ["Se", 0.1823, 0.5135, 0.1196], ["Mo", 0.5161, 0.3457, 0.0604], ["Se", 0.1821, 0.0117, 0.0009], ["Se", 0.1808, 0.0122, 0.1199], ["Mo", 0.6835, 0.6788, 0.0604], ["Se", 0.3485, 0.3451, 0.0008], ["Se", 0.3482, 0.3455, 0.1195], ["Mo", 0.8473, 0.0106, 0.0604], ["Se", 0.5166, 0.6796, 0.0019], ["Se", 0.5163, 0.6787, 0.1198], ["Mo", 0.6819, 0.1793, 0.0613], ["Se", 0.3496, 0.8474, 0.0013], ["Se", 0.348, 0.8457, 0.1206], ["Mo", 0.8494, 0.5126, 0.06], ["Se", 0.5156, 0.1784, 0.0012], ["Se", 0.5153, 0.1803, 0.1206], ["Mo", 0.0145, 0.8451, 0.0603], ["Se", 0.6822, 0.5118, 0.0004], ["Se", 0.6831, 0.512, 0.1196], ["Mo", 0.0154, 0.346, 0.0603], ["Se", 0.681, 0.0127, 0.0024], ["Se", 0.682, 0.0121, 0.1208], ["O", 0.5792, 0.5766, 0.6899], ["Si", 0.0899, 0.8482, 0.4357], ["Si", 0.5782, 0.0229, 0.5948], ["Si", 0.1607, 0.1356, 0.4318], ["O", 0.8822, 0.7996, 0.3245], ["O", 0.7673, 0.5631, 0.2626], ["O", 0.164, 0.6212, 0.3422], ["O", 0.0908, 0.5427, 0.5157], ["Al", 0.2401, 0.3256, 0.7302], ["O", 0.7017, 0.5834, 0.8076], ["O", 0.5162, 0.7215, 0.3985], ["O", 0.4579, 0.8932, 0.6191], ["Si", 0.6839, 0.6981, 0.8315], ["O", 0.6494, 0.0273, 0.3095], ["O", 0.5022, 0.0709, 0.8764], ["Si", 0.1315, 0.6313, 0.4682], ["Si", 0.6627, 0.8986, 0.5204], ["Al", 0.3875, 0.6563, 0.4919], ["Si", 0.6398, 0.0721, 0.8606], ["O", 0.8409, 0.3549, 0.6944], ["O", 0.321, 0.2235, 0.7513], ["Si", 0.4013, 0.4106, 0.4571], ["O", 0.6785, 0.3482, 0.5291], ["O", 0.8684, 0.2288, 0.4556], ["O", 0.0643, 0.0154, 0.7882], ["O", 0.1369, 0.326, 0.2117], ["Al", 0.5169, 0.5796, 0.3669], ["O", 0.0283, 0.3747, 0.8536], ["O", 0.4174, 0.4424, 0.4009], ["O", 0.032, 0.5474, 0.4232], ["O", 0.1173, 0.7922, 0.3849], ["O", 0.4101, 0.8083, 0.7595], ["O", 0.5455, 0.293, 0.8097], ["Si", 0.208, 0.15, 0.7973], ["O", 0.8835, 0.3506, 0.586], ["O", 0.4152, 0.5967, 0.2235], ["Al", 0.4859, 0.2347, 0.753], ["O", 0.7359, 0.4514, 0.6304], ["O", 0.4083, 0.6579, 0.6565], ["Al", 0.7907, 0.8895, 0.3116], ["Si", 0.6103, 0.4599, 0.2707], ["O", 0.6106, 0.9983, 0.5396], ["O", 0.7304, 0.5861, 0.5517], ["O", 0.8012, 0.5618, 0.7189], ["Si", 0.5106, 0.9697, 0.7626], ["Al", 0.3576, 0.7163, 0.6078], ["O", 0.3025, 0.4045, 0.6672], ["Al", 0.4407, 0.1416, 0.8367], ["O", 0.6488, 0.7928, 0.2797], ["Al", 0.89, 0.2008, 0.5902], ["O", 0.8155, 0.7184, 0.6333], ["Al", 0.7102, 0.3175, 0.5852], ["O", 0.435, 0.743, 0.907], ["Al", 0.7465, 0.7086, 0.6959], ["Si", 0.818, 0.603, 0.5989], ["O", 0.5445, 0.529, 0.3048], ["O", 0.6756, 0.9849, 0.8974], ["O", 0.0292, 0.1182, 0.4595], ["O", 0.1831, 0.0081, 0.4379], ["O", 0.5407, 0.4422, 0.484], ["O", 0.388, 0.6053, 0.3293], ["Si", 0.008, 0.1325, 0.6644], ["O", 0.9765, 0.7465, 0.7942], ["O", 0.7065, 0.8451, 0.6691], ["O", 0.0505, 0.6958, 0.2804], ["O", 0.4956, 0.1123, 0.352], ["Al", 0.8037, 0.1757, 0.307], ["O", 0.8762, 0.461, 0.8082], ["O", 0.9109, 0.1894, 0.3604], ["Al", 0.4004, 0.6634, 0.7792], ["O", 0.949, 0.0076, 0.6294], ["O", 0.3011, 0.7601, 0.2584], ["Si", 0.1602, 0.6494, 0.2817], ["O", 0.8537, 0.8292, 0.7365], ["O", 0.8912, 0.5767, 0.3579], ["O", 0.7962, 0.5371, 0.4636], ["O", 0.8897, 0.2569, 0.7763], ["O", 0.2899, 0.2513, 0.4582], ["O", 0.6107, 0.647, 0.8877], ["Si", 0.4313, 0.5526, 0.6855], ["O", 0.1161, 0.5063, 0.2569], ["O", 0.1218, 0.3015, 0.3051], ["O", 0.6137, 0.0031, 0.8074], ["Al", 0.7917, 0.1894, 0.4011], ["O", 0.7719, 0.9743, 0.4747], ["O", 0.1241, 0.1461, 0.3749], ["O", 0.881, 0.138, 0.6964], ["Si", 0.9364, 0.861, 0.7867], ["O", 0.5941, 0.3243, 0.2958], ["O", 0.636, 0.0249, 0.4026], ["O", 0.1665, 0.5547, 0.6151], ["Al", 0.1603, 0.4256, 0.6506], ["Al", 0.6451, 0.8746, 0.4223], ["O", 0.7662, 0.2252, 0.8588], ["O", 0.4345, 0.0591, 0.7713], ["Si", 0.0493, 0.6329, 0.3751], ["O", 0.1837, 0.2856, 0.797], ["O", 0.6012, 0.0211, 0.7145], ["O", 0.7223, 0.8466, 0.5612], ["O", 0.2944, 0.5765, 0.8273], ["Al", 0.7095, 0.9964, 0.6811], ["O", 0.5437, 0.6952, 0.8155], ["O", 0.5577, 0.7911, 0.4818], ["Si", 0.6848, 0.478, 0.5053], ["O", 0.5894, 0.3086, 0.7044], ["Al", 0.3566, 0.6945, 0.3753], ["O", 0.1226, 0.171, 0.7016], ["O", 0.9356, 0.8121, 0.4344], ["O", 0.3166, 0.438, 0.8857], ["Al", 0.4331, 0.6188, 0.8713], ["Si", 0.9232, 0.2921, 0.7214], ["O", 0.7338, 0.0665, 0.6202], ["O", 0.9022, 0.2669, 0.2597], ["O", 0.2814, 0.1282, 0.8423], ["O", 0.5829, 0.1626, 0.6026], ["O", 0.0408, 0.261, 0.6265], ["O", 0.921, 0.1466, 0.5384], ["O", 0.3656, 0.5239, 0.7412], ["O", 0.8222, 0.8417, 0.8291], ["O", 0.5258, 0.4145, 0.2206], ["O", 0.6216, 0.3581, 0.3922], ["Al", 0.0306, 0.5224, 0.5737], ["Si", 0.0303, 0.1663, 0.3366], ["Al", 0.7977, 0.8621, 0.6157], ["Al", 0.7478, 0.5181, 0.4046], ["O", 0.9633, 0.6236, 0.5897], ["O", 0.1251, 0.7694, 0.4769], ["Si", 0.5382, 0.9968, 0.3518], ["O", 0.3689, 0.7016, 0.5483], ["O", 0.4067, 0.8567, 0.3572], ["O", 0.2827, 0.6718, 0.4443], ["O", 0.3475, 0.493, 0.4869], ["Si", 0.9077, 0.1289, 0.4819], ["O", 0.7544, 0.2676, 0.3504], ["Al", 0.8955, 0.6661, 0.2999], ["Al", 0.8442, 0.5815, 0.7855], ["Si", 0.0646, 0.3475, 0.2591], ["O", 0.6901, 0.6282, 0.388], ["Si", 0.6081, 0.2687, 0.3471], ["Si", 0.889, 0.3355, 0.8263], ["O", 0.7727, 0.8984, 0.3787], ["Al", 0.8348, 0.7883, 0.3863], ["Al", 0.4958, 0.6479, 0.279], ["O", 0.931, 0.0488, 0.2992], ["Si", 0.7387, 0.4177, 0.6908], ["O", 0.0854, 0.3871, 0.7101], ["Al", 0.1851, 0.4046, 0.8401], ["H", 0.3421, 0.723, 0.2372], ["H", 0.3261, 0.5188, 0.2221], ["H", 0.1467, 0.2475, 0.213], ["H", 0.4897, 0.4721, 0.2113], ["H", 0.644, 0.6119, 0.9124], ["H", 0.322, 0.3829, 0.9109], ["H", 0.3688, 0.7685, 0.9], ["H", 0.5963, 0.8978, 0.9047]]}, "structure_after_r2scan": {"lattice_angstrom": [[11.46, 0.0, 0.0], [-5.73, 9.924, 0.0], [0.0, 0.0, 27.771]], "sites_fractional": [["Mo", 0.2085, 0.712, 0.0592], ["Se", 0.8744, 0.3777, 0.9994], ["Se", 0.8765, 0.3794, 0.1196], ["Mo", 0.3751, 0.0456, 0.0596], ["Se", 0.0419, 0.7116, 0.9993], ["Se", 0.0417, 0.7117, 0.1191], ["Mo", 0.2068, 0.2102, 0.0585], ["Se", 0.8743, 0.8773, 0.9992], ["Se", 0.8753, 0.8785, 0.1193], ["Mo", 0.3749, 0.5459, 0.0593], ["Se", 0.04, 0.2107, 0.9987], ["Se", 0.0391, 0.2089, 0.1176], ["Mo", 0.5419, 0.879, 0.0598], ["Se", 0.2082, 0.5454, 0.9993], ["Se", 0.2079, 0.5452, 0.119], ["Mo", 0.5419, 0.3781, 0.0594], ["Se", 0.2085, 0.044, 0.9991], ["Se", 0.2077, 0.0452, 0.1191], ["Mo", 0.7092, 0.7115, 0.0598], ["Se", 0.3752, 0.3783, 0.9997], ["Se", 0.3731, 0.3775, 0.1183], ["Mo", 0.8734, 0.0435, 0.0589], ["Se", 0.5439, 0.7129, 0.0006], ["Se", 0.5422, 0.7119, 0.1195], ["Mo", 0.7085, 0.2126, 0.0601], ["Se", 0.3758, 0.8796, 0.9998], ["Se", 0.3747, 0.8783, 0.1195], ["Mo", 0.8755, 0.5449, 0.0592], ["Se", 0.5422, 0.2117, 0.9998], ["Se", 0.5413, 0.2123, 0.1198], ["Mo", 0.0416, 0.8782, 0.0592], ["Se", 0.7082, 0.545, 0.9995], ["Se", 0.7089, 0.5444, 0.1193], ["Mo", 0.0415, 0.3783, 0.059], ["Se", 0.7077, 0.0468, 0.0005], ["Se", 0.7087, 0.0451, 0.1198], ["O", 0.5745, 0.5687, 0.6896], ["Si", 0.0788, 0.839, 0.4378], ["Si", 0.5713, 0.0154, 0.5961], ["Si", 0.1507, 0.1263, 0.4332], ["O", 0.8753, 0.8, 0.325], ["O", 0.7617, 0.5655, 0.2631], ["O", 0.1605, 0.6202, 0.3436], ["O", 0.0797, 0.5299, 0.5155], ["Al", 0.235, 0.3175, 0.7301], ["O", 0.6971, 0.577, 0.8074], ["O", 0.5063, 0.7104, 0.4002], ["O", 0.4498, 0.8846, 0.6195], ["Si", 0.6781, 0.6911, 0.8315], ["O", 0.6539, 0.01, 0.312], ["O", 0.4981, 0.064, 0.8762], ["Si", 0.1206, 0.6209, 0.4686], ["Si", 0.6545, 0.8917, 0.5214], ["Al", 0.3783, 0.6498, 0.4919], ["Si", 0.6339, 0.0622, 0.8608], ["O", 0.8372, 0.3484, 0.6944], ["O", 0.316, 0.216, 0.7511], ["Si", 0.3946, 0.4017, 0.4581], ["O", 0.6776, 0.3424, 0.5299], ["O", 0.8553, 0.2217, 0.4576], ["O", 0.0593, 0.0079, 0.7881], ["O", 0.1456, 0.3361, 0.2135], ["Al", 0.5082, 0.5697, 0.3669], ["O", 0.0233, 0.3663, 0.8536], ["O", 0.4152, 0.4322, 0.402], ["O", 0.022, 0.5403, 0.4231], ["O", 0.1098, 0.7875, 0.3867], ["O", 0.4053, 0.8004, 0.7585], ["O", 0.541, 0.2851, 0.8092], ["Si", 0.2032, 0.1427, 0.7971], ["O", 0.8771, 0.3415, 0.587], ["O", 0.4045, 0.5905, 0.2232], ["Al", 0.4801, 0.2251, 0.7529], ["O", 0.731, 0.4444, 0.6309], ["O", 0.4025, 0.6477, 0.6549], ["Al", 0.7727, 0.8833, 0.3137], ["Si", 0.6062, 0.4555, 0.2697], ["O", 0.6038, 0.9922, 0.5407], ["O", 0.7228, 0.5777, 0.5518], ["O", 0.7963, 0.5545, 0.7192], ["Si", 0.5052, 0.9619, 0.7624], ["Al", 0.3487, 0.7082, 0.6078], ["O", 0.2979, 0.3952, 0.6668], ["Al", 0.4366, 0.1357, 0.8374], ["O", 0.6356, 0.7765, 0.2816], ["Al", 0.8837, 0.1921, 0.5913], ["O", 0.8092, 0.71, 0.6333], ["Al", 0.7047, 0.3094, 0.5863], ["O", 0.4282, 0.7355, 0.9059], ["Al", 0.7419, 0.7003, 0.6962], ["Si", 0.8114, 0.5948, 0.5989], ["O", 0.5314, 0.5139, 0.3047], ["O", 0.6674, 0.9722, 0.8968], ["O", 0.018, 0.1127, 0.4586], ["O", 0.1717, 0.9987, 0.4421], ["O", 0.5299, 0.4262, 0.4862], ["O", 0.379, 0.594, 0.3305], ["Si", 0.0037, 0.1247, 0.6646], ["O", 0.9711, 0.7389, 0.7944], ["O", 0.701, 0.8372, 0.6698], ["O", 0.0467, 0.6952, 0.2822], ["O", 0.4959, 0.1035, 0.3463], ["Al", 0.8098, 0.1585, 0.307], ["O", 0.8697, 0.4517, 0.8084], ["O", 0.9155, 0.1911, 0.3651], ["Al", 0.3943, 0.6551, 0.7788], ["O", 0.942, 0.9992, 0.6297], ["O", 0.2963, 0.7535, 0.259], ["Si", 0.155, 0.6465, 0.2829], ["O", 0.8503, 0.8222, 0.736], ["O", 0.885, 0.5741, 0.3577], ["O", 0.7848, 0.5286, 0.4627], ["O", 0.8853, 0.2491, 0.7762], ["O", 0.2784, 0.2439, 0.4595], ["O", 0.605, 0.6412, 0.8872], ["Si", 0.4263, 0.5439, 0.6847], ["O", 0.1073, 0.5006, 0.2607], ["O", 0.1184, 0.2926, 0.3059], ["O", 0.6076, 0.9946, 0.8072], ["Al", 0.7863, 0.1848, 0.4015], ["O", 0.763, 0.9669, 0.4758], ["O", 0.1186, 0.1322, 0.3753], ["O", 0.8767, 0.1312, 0.6963], ["Si", 0.9313, 0.8535, 0.7866], ["O", 0.5975, 0.3214, 0.2933], ["O", 0.6297, 0.0194, 0.4035], ["O", 0.1592, 0.5462, 0.6153], ["Al", 0.1562, 0.4178, 0.6504], ["Al", 0.6343, 0.866, 0.4236], ["O", 0.7614, 0.2149, 0.8587], ["O", 0.4283, 0.0503, 0.7709], ["Si", 0.0424, 0.6288, 0.3754], ["O", 0.1785, 0.2781, 0.7968], ["O", 0.597, 0.0147, 0.7144], ["O", 0.7121, 0.8373, 0.5621], ["O", 0.2884, 0.5672, 0.8264], ["Al", 0.7056, 0.9889, 0.6818], ["O", 0.5379, 0.6863, 0.8145], ["O", 0.5481, 0.7857, 0.4828], ["Si", 0.6775, 0.4684, 0.5057], ["O", 0.5853, 0.2999, 0.7046], ["Al", 0.3482, 0.6858, 0.3756], ["O", 0.1179, 0.1628, 0.7017], ["O", 0.9248, 0.8033, 0.4352], ["O", 0.3122, 0.4308, 0.8856], ["Al", 0.4267, 0.6109, 0.8711], ["Si", 0.9192, 0.2851, 0.7214], ["O", 0.7272, 0.0585, 0.6209], ["O", 0.9012, 0.2588, 0.2599], ["O", 0.2767, 0.1208, 0.8419], ["O", 0.5764, 0.1554, 0.6038], ["O", 0.036, 0.253, 0.6267], ["O", 0.9135, 0.1378, 0.5393], ["O", 0.3599, 0.5165, 0.7401], ["O", 0.8165, 0.8347, 0.8283], ["O", 0.5239, 0.4083, 0.2194], ["O", 0.6198, 0.3453, 0.39], ["Al", 0.0231, 0.5128, 0.574], ["Si", 0.027, 0.1617, 0.339], ["Al", 0.7907, 0.8536, 0.6161], ["Al", 0.7389, 0.5076, 0.4033], ["O", 0.9565, 0.6151, 0.5892], ["O", 0.113, 0.7581, 0.4784], ["Si", 0.537, 0.9878, 0.3513], ["O", 0.3569, 0.6947, 0.5481], ["O", 0.4038, 0.8493, 0.3575], ["O", 0.2721, 0.6628, 0.4448], ["O", 0.3445, 0.4885, 0.4872], ["Si", 0.8974, 0.1222, 0.4827], ["O", 0.7529, 0.2551, 0.3478], ["Al", 0.8907, 0.6673, 0.3], ["Al", 0.8391, 0.5735, 0.786], ["Si", 0.0631, 0.3438, 0.2602], ["O", 0.6822, 0.6184, 0.3868], ["Si", 0.6097, 0.2606, 0.3435], ["Si", 0.8837, 0.3264, 0.8266], ["O", 0.7612, 0.8888, 0.3806], ["Al", 0.8254, 0.7799, 0.3866], ["Al", 0.4822, 0.6325, 0.2789], ["O", 0.9113, 0.0481, 0.3023], ["Si", 0.7344, 0.4104, 0.6913], ["O", 0.0815, 0.3793, 0.7099], ["Al", 0.1805, 0.3965, 0.8408], ["H", 0.3334, 0.7134, 0.2372], ["H", 0.3182, 0.5096, 0.2188], ["H", 0.1544, 0.2573, 0.2103], ["H", 0.4868, 0.4629, 0.208], ["H", 0.6421, 0.6184, 0.9145], ["H", 0.3186, 0.3804, 0.9124], ["H", 0.3563, 0.7554, 0.9036], ["H", 0.5862, 0.8871, 0.9049]]}, "definitions": "The barrier for holes is the channel's valence edge less the insulator's, and that for electrons is the insulator's conduction edge less the channel's. By our own rule, the glass's valence edge passes over one filled level for every 20 anions, which in oxides usually puts it 0.2 to 0.7 eV under the highest, and with nitrogen can put it further. Its conduction edge passes over up to as many empty levels that are spread over fewer than ten atoms.", "run_times": ["r²SCAN and HSE06 on the channel in our DFT code, 2 runs (3 to 12 atoms): 10 to 58 s each on 16 vCPUs (AMD EPYC).", "melt, quench and vibrations of the glass with PET-MAD, 6 runs (121 atoms): 1,973 to 2,787 s each on 4 vCPUs (AMD EPYC).", "r²SCAN relaxation of the glass in our DFT code, 6 runs (121 atoms): 88 to 274 s each on 16 vCPUs (AMD EPYC).", "levels of the glass in our DFT code, once with HSE06 and twice with dielectric-dependent PBE0, 6 runs (121 atoms): 221 to 248 s each on 16 vCPUs (AMD EPYC).", "melt and quench of the film with PET-MAD, 16 runs (155 atoms): 986 to 2,612 s each on 4 vCPUs (AMD EPYC, Intel Xeon).", "relaxation of the sheet on the film with PET-MAD and D3, 16 runs (191 atoms): 326 to 920 s each on 4 vCPUs (AMD EPYC, Intel Xeon).", "r²SCAN+rVV10 relaxation of the stack in our DFT code, 16 runs (191 atoms): 73 to 183 s each on 16 vCPUs (AMD EPYC, Intel Xeon)."]}